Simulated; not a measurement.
{"material": "amorphous SiO₂/largely crystalline HfO₂ with an oxide layer of 50% Dy and 50% Po", "family": "dipole layers between amorphous silica and largely crystalline hafnia", "design": {"dopant": "Dy", "codopant": "Po", "share": 50}, "added_cations_1e14_per_cm2": {"Dy": 3.63, "Po": 3.63}, "method": "Learned potentials made this structure. NEP89 quenched the two films, and PET-MAD relaxed them, and then, with every mass set to 25 u, melted the middle of the stack at 5000 K, held it at 3200 K for 4.5 ps, cooled it to 1400 K in 9 ps and then to 100 K, and relaxed it. r²SCAN in our DFT code at 500 eV (PAW, Γ point, dipole correction) then relaxed it for up to 12 steps, towards 0.12 eV/Å. Atoms tagged 0 stayed where the potentials put them, and those tagged 2 moved as one body. The undoped stacks' and crystalline oxides' values were calculated beforehand in our DFT code, with the same PAW files. A threshold shift is the vacuum step of a blank, which is the same stack with a layer of HfO₂, less this stack's. The learned potential is poor for open 4f shells, so it melted Y in place of Dy, and only the DFT relaxation tells the two apart. There Dy is trivalent, with its 4f electrons held in the core, so their levels are left out of the gap.", "check_against_measurements": "This method missed its check: for six elements, differences between mean shifts were 0.32 V off, where 0.25 was allowed and predicting no change gives 0.44. That supports a large change's direction, and not its size. The other quantities are unchecked. Measured with Dy alone, in other stacks: about −0.25 V from a 1 nm cap, of which an unknown share reached the interface (Van Elshocht et al., Journal of Vacuum Science and Technology B 27, 209, 2009). No measured shift was compared for Po.", "limits": "There is no silicon channel, gate metal or fixed charge, and the layer was put at the interface by hand. The potentials have no explicit long-range electrostatics. PET-MAD's energies favour large dipoles more than r²SCAN's do, so it probably exaggerates differences between layers. The slab's free faces can set its gap. The melt's height is fixed by an assumed volume for each oxide, which the added thickness mostly repeats.", "note": "This is one small glass. Its step scatters from glass to glass by 0.6 to 1.2 V, depending on the layer, so only the mean of many is a prediction. A state's shares are as our DFT code divides it among the atoms, and another division would give other shares.", "caution": "Some of these results are doubtful; see the notes after them.", "zero_of_the_shifts": "The blank only adds HfO₂ to HfO₂, which should shift nothing, yet its vacuum step lies 0.26 ± 0.05 V from that of the stack with no layer, for an unknown cause. So the zero of these shifts is unsure by about that much, and those from the blank were mostly more negative than the measured ones.", "threshold_shift_of_all_cells_V": {"mean": -0.681, "standard_error": 0.073, "cells": 126, "mean_from_the_stack_with_no_layer": -0.402}, "r2SCAN": {"vacuum_step_hafnia_less_silica_eV": 0.084, "slab_gap_eV": 3.13, "highest_filled_state_shares": {"O": 0.96, "Si": 0.0, "Hf": 0.04, "Po": 0.0, "Dy": 0.0}, "lowest_empty_state_shares": {"O": 0.49, "Si": 0.01, "Hf": 0.06, "Po": 0.42, "Dy": 0.02}, "threshold_shift_V": -0.969, "largest_force_left_eV_per_angstrom": 0.081, "dopants": {"Dy": {"effective_coordination_number": 5.98, "oxygen_bond_angstrom": 2.312, "share_of_its_oxygens_on_Si": 0.45, "share_of_its_oxygens_on_Hf": 0.55}, "Po": {"effective_coordination_number": 3.98, "oxygen_bond_angstrom": 2.112, "share_of_its_oxygens_on_Si": 0.13, "share_of_its_oxygens_on_Hf": 0.67}}, "Si_O_Si_bridges": 44, "oxygens_on_one_Si": 8, "O_O_bonds": 0}, "structure_from_the_learned_potentials": {"cell_angstrom": [10.5, 10.5, 29.0], "elements": "O Si O O O O Si O O O Si O O Si O O Si Si Si O O Si O O O Si Si O Si O O O Si O O Si Si O O Si O Si O Si O O O O Si Si O O Si O O Si O O Si O O O O O O O Si O O O Si O O O Hf O O O O O Hf O O Hf O O Hf O O O Hf O O O Hf O O O Hf O Hf O O O O O O O O O O O Hf O O Hf Hf Hf O O Hf O O Hf Hf Hf Hf Hf Hf Hf O O O Hf Hf Hf O O O O O O Hf O O O O O Po O O O Dy Dy O O O O Po Po Po O O Dy O Dy", "tags": "0100100010110011011101001011001101001001100010000001001000010111011011111122122211121122122121122121112221121222221121222221212221111111211112121111111111111111111111", "positions_angstrom": [[7.891, 5.193, 6.305], [9.361, 1.714, 10.352], [6.822, 0.282, 8.035], [1.609, 0.13, 7.986], [2.196, 1.224, 10.113], [0.536, 1.276, 5.864], [8.693, 3.921, 6.969], [8.406, 7.182, 8.007], [2.85, 9.505, 11.245], [0.491, 7.145, 7.899], [9.084, 4.576, 10.094], [7.835, 1.792, 9.844], [2.058, 3.404, 5.355], [9.74, 7.282, 8.945], [9.809, 6.035, 10.039], [6.75, 8.612, 9.905], [4.563, 2.6, 8.244], [2.14, 8.752, 12.453], [2.944, 6.273, 14.047], [7.724, 4.685, 10.947], [5.439, 8.671, 7.738], [9.646, 9.283, 11.366], [3.94, 5.146, 5.217], [1.858, 6.798, 5.626], [3.328, 5.152, 9.973], [4.308, 0.776, 5.915], [6.554, 5.156, 11.939], [0.48, 8.872, 12.285], [6.03, 9.64, 8.889], [7.02, 7.79, 5.832], [4.76, 0.8, 14.873], [4.226, 1.127, 12.081], [7.302, 1.797, 8.301], [9.814, 8.636, 9.857], [4.41, 7.724, 5.471], [0.564, 7.515, 6.303], [5.825, 7.311, 10.191], [9.622, 7.086, 5.675], [4.414, 2.258, 5.166], [3.801, 3.903, 10.919], [9.617, 0.453, 11.316], [1.221, 1.483, 8.788], [6.127, 2.892, 8.342], [3.434, 6.524, 5.953], [5.353, 8.982, 13.48], [3.928, 3.719, 7.289], [5.436, 10.142, 5.558], [4.317, 1.161, 7.507], [8.194, 6.815, 6.426], [3.628, 3.622, 5.7], [8.135, 2.38, 7.017], [2.674, 7.22, 12.723], [0.884, 2.815, 6.284], [3.536, 6.479, 7.562], [10.152, 1.397, 8.994], [1.424, 10.497, 6.364], [8.848, 4.271, 8.53], [2.868, 0.084, 5.627], [5.616, 8.594, 6.122], [9.857, 3.244, 10.73], [0.703, 9.109, 6.045], [6.243, 6.75, 11.65], [5.251, 4.199, 11.716], [4.842, 10.423, 9.78], [10.112, 3.799, 6.196], [4.083, 2.759, 9.782], [4.085, 6.247, 9.049], [1.507, 2.741, 7.801], [5.75, 6.028, 9.137], [8.373, 8.79, 12.155], [3.566, 0.399, 10.763], [4.22, 7.6, 9.993], [7.534, 10.029, 14.73], [8.458, 6.325, 18.086], [9.978, 0.865, 22.304], [8.231, 10.249, 22.017], [4.654, 3.675, 16.245], [6.479, 9.927, 23.829], [8.229, 7.525, 21.825], [8.226, 2.276, 21.818], [8.23, 4.01, 14.614], [0.167, 1.1, 13.966], [8.427, 9.316, 19.009], [4.728, 8.779, 23.406], [10.06, 6.419, 20.195], [7.666, 2.917, 18.551], [1.227, 8.781, 23.41], [1.227, 5.002, 22.02], [4.731, 1.744, 17.847], [4.727, 10.25, 22.014], [8.227, 3.526, 23.404], [6.387, 0.804, 20.158], [8.228, 5.0, 22.017], [10.328, 3.882, 19.269], [8.343, 7.397, 19.694], [2.979, 2.234, 23.773], [2.982, 7.485, 23.782], [9.878, 10.215, 16.637], [6.478, 6.114, 22.308], [3.399, 9.813, 17.794], [8.108, 1.06, 19.287], [1.175, 7.441, 18.052], [4.725, 5.002, 22.018], [6.474, 7.486, 23.777], [6.477, 2.234, 23.771], [2.914, 6.255, 20.138], [2.461, 2.728, 15.213], [4.724, 7.526, 21.822], [6.189, 7.47, 15.62], [4.725, 2.276, 21.817], [9.974, 2.233, 23.776], [1.227, 10.251, 22.017], [2.977, 0.865, 22.302], [1.224, 7.528, 21.827], [10.018, 1.096, 20.031], [8.942, 4.41, 17.677], [8.229, 8.778, 23.408], [4.74, 7.072, 19.631], [2.976, 9.927, 23.83], [1.224, 2.278, 21.82], [4.726, 3.526, 23.403], [9.979, 9.925, 23.833], [9.975, 7.483, 23.786], [1.112, 2.364, 19.672], [9.977, 6.116, 22.311], [1.189, 5.696, 19.176], [1.226, 3.529, 23.406], [6.479, 0.863, 22.302], [2.976, 6.117, 22.31], [6.474, 2.612, 16.754], [5.188, 8.917, 19.34], [9.181, 5.543, 15.592], [6.576, 2.686, 14.609], [5.253, 5.818, 16.095], [4.553, 0.3, 19.31], [3.036, 2.743, 17.164], [6.477, 4.675, 23.831], [6.566, 6.444, 20.158], [7.041, 5.333, 13.47], [9.421, 8.234, 14.867], [1.542, 1.466, 17.861], [9.977, 4.674, 23.833], [0.27, 9.858, 14.65], [2.976, 4.675, 23.833], [2.257, 9.517, 13.872], [1.528, 5.435, 14.318], [3.276, 7.144, 15.384], [1.639, 9.439, 16.11], [6.074, 0.351, 13.388], [4.242, 5.294, 14.105], [2.816, 3.548, 12.143], [0.514, 5.064, 17.258], [3.842, 9.256, 15.486], [1.006, 3.006, 13.519], [6.913, 4.653, 16.571], [4.601, 6.29, 17.834], [9.581, 3.75, 13.344], [7.271, 0.652, 17.391], [0.414, 6.573, 15.843], [8.047, 9.336, 16.673], [1.336, 9.674, 18.079], [2.396, 3.803, 18.761], [8.724, 2.946, 16.248], [7.334, 7.761, 13.746], [2.861, 0.934, 20.151], [4.311, 3.043, 14.017]]}, "structure_after_r2SCAN": {"cell_angstrom": [10.5, 10.5, 29.0], "elements": "O Si O O O O Si O O O Si O O Si O O Si Si Si O O Si O O O Si Si O Si O O O Si O O Si Si O O Si O Si O Si O O O O Si Si O O Si O O Si O O Si O O O O O O O Si O O O Si O O O Hf O O O O O Hf O O Hf O O Hf O O O Hf O O O Hf O O O Hf O Hf O O O O O O O O O O O Hf O O Hf Hf Hf O O Hf O O Hf Hf Hf Hf Hf Hf Hf O O O Hf Hf Hf O O O O O O Hf O O O O O Po O O O Dy Dy O O O O Po Po Po O O Dy O Dy", "tags": "0100100010110011011101001011001101001001100010000001001000010111011011111122122211121122122121122121112221121222221121222221212221111111211112121111111111111111111111", "positions_angstrom": [[7.891, 5.193, 6.305], [9.36, 1.722, 10.331], [6.822, 0.282, 8.035], [1.609, 0.13, 7.986], [2.172, 1.248, 10.107], [0.536, 1.276, 5.864], [8.693, 3.921, 6.969], [8.406, 7.182, 8.007], [2.793, 9.495, 11.109], [0.491, 7.145, 7.899], [9.077, 4.578, 10.094], [7.833, 1.817, 9.839], [2.058, 3.404, 5.355], [9.74, 7.282, 8.945], [9.797, 6.042, 10.044], [6.766, 8.61, 9.879], [4.563, 2.6, 8.244], [2.122, 8.734, 12.333], [2.783, 6.216, 13.866], [7.705, 4.663, 10.931], [5.439, 8.671, 7.738], [9.609, 9.283, 11.322], [3.94, 5.146, 5.217], [1.858, 6.798, 5.626], [3.302, 5.152, 9.916], [4.308, 0.776, 5.915], [6.505, 5.155, 11.881], [0.45, 8.904, 12.238], [6.03, 9.64, 8.889], [7.02, 7.79, 5.832], [4.71, 0.739, 14.755], [4.152, 1.142, 12.034], [7.302, 1.797, 8.301], [9.811, 8.65, 9.817], [4.41, 7.724, 5.471], [0.564, 7.515, 6.303], [5.83, 7.318, 10.149], [9.622, 7.086, 5.675], [4.414, 2.258, 5.166], [3.765, 3.908, 10.861], [9.574, 0.442, 11.272], [1.221, 1.483, 8.788], [6.127, 2.892, 8.342], [3.434, 6.524, 5.953], [5.365, 8.984, 13.215], [3.928, 3.719, 7.289], [5.436, 10.142, 5.558], [4.317, 1.161, 7.507], [8.194, 6.815, 6.426], [3.628, 3.622, 5.7], [8.135, 2.38, 7.017], [2.576, 7.179, 12.535], [0.884, 2.815, 6.284], [3.536, 6.479, 7.562], [10.147, 1.403, 8.973], [1.424, 10.497, 6.364], [8.848, 4.271, 8.53], [2.868, 0.084, 5.627], [5.616, 8.594, 6.122], [9.882, 3.25, 10.705], [0.703, 9.109, 6.045], [6.248, 6.749, 11.59], [5.218, 4.19, 11.633], [4.848, 10.427, 9.775], [10.112, 3.799, 6.196], [4.057, 2.745, 9.758], [4.088, 6.25, 9.035], [1.507, 2.741, 7.801], [5.75, 6.03, 9.1], [8.347, 8.766, 12.102], [3.535, 0.4, 10.722], [4.226, 7.601, 9.971], [7.452, 10.056, 14.582], [8.246, 6.576, 17.794], [9.746, 1.032, 22.036], [7.998, 10.416, 21.749], [4.495, 3.737, 16.104], [6.246, 10.094, 23.56], [7.997, 7.692, 21.557], [7.994, 2.443, 21.549], [8.106, 4.043, 14.519], [0.195, 1.14, 13.775], [8.304, 9.494, 18.801], [4.495, 8.947, 23.138], [9.799, 6.58, 19.92], [7.428, 3.093, 18.428], [0.995, 8.948, 23.141], [0.994, 5.17, 21.751], [4.554, 1.778, 17.68], [4.495, 10.417, 21.746], [7.995, 3.694, 23.135], [6.182, 0.942, 19.921], [7.996, 5.168, 21.749], [10.116, 4.032, 19.118], [8.091, 7.571, 19.451], [2.746, 2.401, 23.505], [2.75, 7.653, 23.514], [9.816, 10.356, 16.424], [6.245, 6.281, 22.04], [3.256, 9.789, 17.707], [7.925, 1.252, 19.134], [0.888, 7.552, 17.755], [4.493, 5.169, 21.75], [6.242, 7.653, 23.508], [6.244, 2.402, 23.503], [2.679, 6.437, 19.863], [2.348, 2.756, 15.046], [4.492, 7.694, 21.554], [5.862, 7.63, 15.468], [4.493, 2.443, 21.549], [9.742, 2.4, 23.508], [0.995, 10.418, 21.748], [2.745, 1.032, 22.034], [0.992, 7.696, 21.559], [9.842, 1.239, 19.782], [8.701, 4.596, 17.56], [7.997, 8.946, 23.14], [4.549, 7.2, 19.386], [2.744, 10.094, 23.561], [0.992, 2.445, 21.551], [4.494, 3.694, 23.135], [9.747, 10.093, 23.564], [9.743, 7.651, 23.517], [0.913, 2.508, 19.448], [9.745, 6.284, 22.043], [0.953, 5.851, 18.951], [0.994, 3.696, 23.137], [6.247, 1.031, 22.033], [2.744, 6.284, 22.042], [6.294, 2.709, 16.648], [5.188, 9.004, 19.086], [8.96, 5.731, 15.308], [6.453, 2.721, 14.535], [5.062, 5.868, 15.903], [4.379, 0.35, 19.161], [2.88, 2.794, 16.99], [6.244, 4.842, 23.563], [6.352, 6.53, 19.891], [6.9, 5.356, 13.425], [9.388, 8.311, 14.781], [1.356, 1.53, 17.647], [9.744, 4.841, 23.565], [0.277, 9.914, 14.465], [2.743, 4.842, 23.565], [2.299, 9.494, 13.736], [1.373, 5.397, 14.09], [3.05, 7.107, 15.204], [1.605, 9.554, 15.943], [6.024, 0.344, 13.265], [4.104, 5.273, 13.939], [2.758, 3.557, 12.052], [0.24, 5.171, 17.061], [3.837, 9.174, 15.392], [0.91, 3.112, 13.358], [6.739, 4.766, 16.421], [4.376, 6.374, 17.608], [9.417, 3.704, 13.232], [7.188, 0.816, 17.202], [0.244, 6.653, 15.634], [8.002, 9.5, 16.553], [1.198, 9.818, 17.878], [2.176, 3.92, 18.502], [8.626, 3.098, 16.194], [7.29, 7.769, 13.719], [2.637, 1.038, 19.894], [4.205, 2.977, 13.892]]}, "notes_on_the_results": {"known_limit": "Where our DFT code holds a lanthanide's 4f shell in the core, it uses pslibrary's PAW files with an added f projector. That projector was set by agreement with VASP, so a repeat in VASP isn't wholly independent. "}, "run_times": ["melt and quench of 2 cells with the learned potential PET-MAD, 64 runs (166 atoms): 2,064 to 7,037 s each on 4 vCPUs (AMD EPYC, Intel Xeon).", "r²SCAN relaxation in our DFT code, 128 runs (166 atoms): 518 to 2,985 s each on 16 vCPUs (AMD EPYC, Intel Xeon).", "HSE06 single point in our DFT code, 4 runs (166 atoms): 875 to 1,582 s each on 16 vCPUs (AMD EPYC, Intel Xeon)."]}